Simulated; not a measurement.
{"what": "The least recoil energy that knocks SiBr off a surface, as in sputtering and in the ion step of plasma atomic layer etching", "surface": "bare Si(100), with buckled dimers (p(2×2)), then modified (added HBr: 4 in the cell, or 3.4 per nm²)", "kick": "It's given to the group SiBr, led by its Si, along the outward normal. All its atoms get the same velocity, whereas a real collision usually hits one. Of a recoil of the Si alone, only 26% would be the motion of the group as a whole, so its threshold could be quite different.", "series": "Other records change the material, its ending, the modifier, its coverage, the kicked atoms or the angle.", "method": "Born–Oppenheimer molecular dynamics in plane-wave PAW DFT, with r²SCAN in VASP, a cutoff of 400 eV and no dipole correction. It has a shifted 2×2 mesh, Gaussian smearing of 0.08 eV, whose free energy it follows, and the PAW files Br, H and Si.", "search": "The kicked atoms are given one common velocity, and the rest start still, at 0 K. Velocity Verlet moves them on VASP's forces, with no thermostat and a time step that keeps each move under about 0.1 Å. As bonds stretch, the electrons are solved again from spin-polarised starts, and a lower state is taken. A trial near the threshold then goes back to about where that state became the lower. The energy that it still gains is added to the outward motion of the kicked atoms and their ligands. A trial ends once the leading atom has turned back, or has come clear, with whatever it carries, by 2.5 Å more than the covalent radii's sum and at least 4 Å, or by 0.8 Å less once it's over the whole slab and pulled by under 0.2 eV/Å. One that does neither in 1.6 ps or 700 steps, or that nears the slab's next image, counts as not leaving. One that is clear counts as leaving if it has energy to spare. That is its kinetic energy along the normal, less the binding that remains and the numerical drift of the total energy, of which a hot molecule, or one with atoms that weren't kicked, is charged only its rise's share. The binding comes from the slab and the fragment calculated apart, each neutral and as it stands. Kicks are tried until one that takes it off and one that doesn't lie within 6%. That assumes that a stronger kick never does less, which can fail where the atom runs into others or can take them with it. Where that seemed likely, a weaker kick was tried too.", "limits": "This is one site and one direction, and counts only the first flight. What leaves is taken to be neutral, and the electrons stay in their lowest state that was found. Their total spin is free to change, which a real flight may be too quick for, and would then cost more. There are no vibrations, which would spread the threshold, and no spin–orbit coupling, which would lower it for a heavy open-shell atom. It isn't the ion energy at which sputtering begins, since an ion passes on only part of its energy, and that has to be turned outwards.", "check_against_measurements": "Three thresholds in r²SCAN were checked against electron-beam damage. A threshold's largest part is the energy to free an atom, which was checked by 24 elements' cohesive energies, without zero-point or spin–orbit terms. In r²SCAN those are a mean of 0.36 eV (6%) off, and the differences between elements 0.51 eV (25%), of which 94% have the right sign. The three thresholds meet the marks that were set beforehand, but those differences miss theirs, of 20%, so a comparison between elemental solids is rough. Si's own cohesive energy is 4.67 eV, 0.2% over its sublimation enthalpy at 298 K (CODATA, 1989). Its bonds to other elements weren't checked.", "slab": "Br₄H₂₀Si₅₆, over 118 Å². The slab was cut from the bulk crystal, with 7 atomic layers and an H-capped back. The lowest 2 layers and their H are held. Of the surface before its modification: The p(2×2) buckling stands in for the real face's closely related c(4×2). The modified layer is the lowest, in r²SCAN+rVV10 in our DFT code, of those that learned potentials proposed after 8,352 trial structures. A plasma leaves a layer that is less ordered, and often thicker. Its lattice is r²SCAN+rVV10's, from our DFT code. Its free atoms were relaxed in r²SCAN in VASP, to a largest force of 0.04 eV/Å.", "threshold_in_r²SCAN": {"eV": 18.5, "between_eV": [18.02, 19.03], "found": "as the middle of those two kicks, to within 2.7%", "the_Si_leaves_just_above_it_as": "SiBr, so stretched that it may come apart", "ratio_to_the_frozen_removal_energy": 2.89}, "doubts": ["Some of these results are doubtful; see the notes after them."], "the_kicked_atoms": {"about": "In r²SCAN, before the kick. Bonds are judged by distance, up to 1.25 times the covalent radii's sum, but none is counted between a compound's cations, and only one for an H on a non-metal. Bader's charges scatter by about 0.1 e between like atoms, and divide a bond between the host's own atoms unreliably.", "kicked_mass_Da": 108.0, "depth_of_the_Si_under_the_highest_atom_Å": 2.07, "bonds_to_the_rest_Å": {"Si–Si": [2.35, 2.35, 2.41]}, "bonds_within_the_group_Å": {"Si–Br": [2.24]}, "Bader_charges_e": {"the_kicked_Si": 0.52, "the_whole_group": -0.15, "mean_of_the_atoms_that_hold_it": {"Si": 0.28}}, "the_slab's_gap_on_these_k_points_eV": 1.64}, "frozen_removal_energy": {"about": "The energy to take the kicked atoms far away with every atom frozen, theirs and the slab's, as single points on the r²SCAN structure. The slab and the free atoms are each neutral, and each the lowest that a few starting spins led to. The other methods start from r²SCAN's electronic states, and only rVV10 has long-range dispersion. Nothing relaxes, so it's more than a desorption energy.", "eV": {"r²SCAN": 6.4, "r²SCAN+rVV10": 6.66, "PBEsol": 6.41, "RPBE": 5.64, "HSE06": 6.47}, "the_methods": "agree that it costs energy", "spread_eV": 1.02, "spread_%_of_r²SCAN's": 15.9, "moments_in_r²SCAN_μB": {"free SiBr": 1, "the slab that is left": 1.0}}, "trials_in_r²SCAN": [{"kick_eV": 9.261, "outcome": "the Si turned back", "kicked_atoms_that_tore_off_the_Si": ["Br"], "after_fs": 87, "steps_calculated": 42, "highest_rise_of_the_group's_centre_Å": 2.38, "gained_by_changes_of_spin_state_eV": 0.04, "drift_of_the_total_energy_%_of_the_kick": 0.5}, {"kick_eV": 11.58, "outcome": "the Si turned back", "kicked_atoms_that_tore_off_the_Si": ["Br"], "after_fs": 82, "steps_calculated": 46, "highest_rise_of_the_group's_centre_Å": 2.69, "gained_by_changes_of_spin_state_eV": 0.04, "drift_of_the_total_energy_%_of_the_kick": 0.2}, {"kick_eV": 14.47, "outcome": "the Si turned back", "kicked_atoms_that_tore_off_the_Si": ["Br"], "others_that_flew_clear_and_were_taken_out": ["Br, with 6.5 eV along the normal"], "after_fs": 83, "steps_calculated": 54, "highest_rise_of_the_group's_centre_Å": 3.16, "gained_by_changes_of_spin_state_eV": 0.04, "drift_of_the_total_energy_%_of_the_kick": 0.3}, {"kick_eV": 18.02, "outcome": "the Si turned back", "kicked_atoms_that_tore_off_the_Si": ["Br"], "others_that_flew_clear_and_were_taken_out": ["Br, with 6.51 eV along the normal"], "after_fs": 155, "steps_calculated": 80, "highest_rise_of_the_group's_centre_Å": 4.51, "gained_by_changes_of_spin_state_eV": 0.03, "drift_of_the_total_energy_%_of_the_kick": 0.2}, {"kick_eV": 19.03, "outcome": "SiBr leaves, and is so stretched that it may come apart", "kicked_atoms_that_tore_off_the_Si": ["Br"], "after_fs": 125, "steps_calculated": 76, "highest_rise_of_the_group's_centre_Å": 5.59, "kinetic_energy_along_the_normal_eV": 7.88, "binding_that_remains_eV": 0.12, "spare_eV": 7.7, "gained_by_changes_of_spin_state_eV": 0.07, "drift_of_the_total_energy_%_of_the_kick": 0.3}, {"kick_eV": 20.1, "outcome": "SiBr leaves", "after_fs": 102, "steps_calculated": 69, "highest_rise_of_the_group's_centre_Å": 4.93, "kinetic_energy_along_the_normal_eV": 9.92, "binding_that_remains_eV": 0.12, "spare_eV": 9.73, "gained_by_changes_of_spin_state_eV": 0.07, "drift_of_the_total_energy_%_of_the_kick": 0.4}, {"kick_eV": 22.43, "outcome": "SiBr leaves", "after_fs": 85, "steps_calculated": 63, "highest_rise_of_the_group's_centre_Å": 4.56, "kinetic_energy_along_the_normal_eV": 13.04, "binding_that_remains_eV": 0.12, "spare_eV": 12.87, "gained_by_changes_of_spin_state_eV": 0.09, "drift_of_the_total_energy_%_of_the_kick": 0.2}], "the_slowest_flight_that_left": {"about": "In r²SCAN, after the kick of 19.03 eV. The rise, the kinetic energy and the pull are along the normal, for the centre of mass of the kicked atoms with any ligands that hung on them, less any that have broken away. Their moment is that within the PAW spheres, which hold only part of it.", "columns": ["fs", "rise_Å", "kinetic_energy_eV", "the_cell's_potential_energy_eV", "pull_back_eV_per_Å", "moment_μB"], "rows": [[9.03, 0.52, 18.06, 0.93, 3.37, 0.0], [18.41, 1.04, 15.94, 2.67, 4.55, 0.0], [28.05, 1.53, 13.72, 4.4, 3.92, 0.0], [38.02, 2.02, 12.37, 5.59, 2.67, 0.27], [50.14, 2.57, 11.22, 6.62, 1.67, 0.01], [61.0, 3.05, 10.41, 7.48, 1.7, 0.0], [72.39, 3.53, 9.62, 8.41, 1.54, 0.0], [84.35, 4.02, 8.93, 9.27, 1.27, 0.0], [96.89, 4.51, 8.44, 9.86, 0.89, 0.06], [109.94, 5.01, 8.07, 10.25, 0.56, 0.08], [123.14, 5.51, 7.9, 10.32, 0.2, 0.09]], "hardest_pull_eV_per_Å": 4.59, "at_a_rise_of_Å": 1.21, "as_SiBr_comes_clear": {"angle_from_the_normal_deg": 9, "kinetic_energy_of_its_sideways_motion_eV": 0.21, "kinetic_energy_of_its_rotation_and_vibration_eV": 0.01, "kinetic_energy_of_the_slab_eV": 0.67, "largest_move_of_an_atom_of_the_slab_Å": 0.95}}, "tests_of_the_method": {"The frozen removal energy in r²SCAN on a Γ-centred 3×3 mesh": {"eV": 6.4, "difference_eV": 0.0, "difference_%": 0.0}}, "structure": {"about": "In Å, with atoms counted from 0.", "cell": [[10.872, 0.0, 0.0], [0.0, 10.872, 0.0], [0.0, 0.0, 25.0]], "symbols": ["Si", "Si", "Si", "Si", "Si", "Si", "Si", "Si", "Si", "Si", "Si", "Si", "Si", "Si", "Si", "Si", "H", "H", "H", "H", "H", "H", "H", "H", "H", "H", "H", "H", "H", "H", "H", "H", "Si", "Si", "Si", "Si", "Si", "Si", "Si", "Si", "Si", "Si", "Si", "Si", "Si", "Si", "Si", "Si", "Si", "Si", "Si", "Si", "Si", "Si", "Si", "Si", "Si", "Si", "Si", "Si", "Si", "Si", "Si", "Si", "Si", "Si", "Si", "Si", "Si", "Si", "Si", "Si", "H", "H", "H", "Br", "H", "Br", "Br", "Br"], "positions": [[5.436, 5.436, 2.928], [8.154, 8.154, 2.928], [5.436, 0.0, 2.928], [8.154, 2.718, 2.928], [0.0, 5.436, 2.928], [2.718, 8.154, 2.928], [0.0, 0.0, 2.928], [2.718, 2.718, 2.928], [9.513, 6.795, 4.287], [1.359, 9.513, 4.287], [9.513, 1.359, 4.287], [1.359, 4.077, 4.287], [4.077, 6.795, 4.287], [6.795, 9.513, 4.287], [4.077, 1.359, 4.287], [6.795, 4.077, 4.287], [4.622, 4.638, 2.007], [6.25, 6.233, 2.007], [7.356, 7.339, 2.007], [8.951, 8.968, 2.007], [4.644, 10.056, 2.0], [6.227, 0.815, 2.0], [7.338, 1.927, 2.0], [8.969, 3.509, 2.0], [0.791, 6.251, 2.0], [10.08, 4.62, 2.0], [3.533, 8.945, 2.0], [1.903, 7.362, 2.0], [0.814, 0.798, 2.007], [10.057, 10.074, 2.007], [1.92, 1.904, 2.007], [3.515, 3.532, 2.007], [8.174, 5.416, 5.643], [0.026, 8.128, 5.645], [8.133, 0.02, 5.643], [10.845, 2.744, 5.645], [2.698, 5.456, 5.643], [5.409, 8.18, 5.645], [2.738, 10.852, 5.643], [5.462, 2.692, 5.645], [1.363, 6.791, 7.084], [4.073, 9.517, 7.084], [1.357, 1.361, 6.917], [4.079, 4.075, 6.917], [6.793, 6.797, 6.917], [9.515, 9.511, 6.917], [6.799, 1.355, 7.084], [9.509, 4.081, 7.084], [0.0, 5.436, 8.483], [2.718, 8.154, 8.483], [0.0, 0.001, 8.234], [2.718, 2.719, 8.234], [5.436, 5.436, 8.234], [8.153, 8.154, 8.234], [5.436, 10.872, 8.483], [8.154, 2.718, 8.483], [4.159, 6.731, 9.724], [6.86, 9.431, 9.724], [4.012, 1.442, 9.723], [6.712, 4.142, 9.723], [9.448, 6.878, 9.723], [1.277, 9.578, 9.723], [9.595, 1.295, 9.724], [1.424, 3.995, 9.724], [3.226, 4.928, 10.915], [5.939, 7.651, 10.965], [2.21, 0.509, 10.914], [4.932, 3.222, 10.964], [7.646, 5.945, 10.915], [10.368, 8.658, 10.964], [8.662, 10.364, 10.915], [0.504, 2.215, 10.965], [10.729, 8.296, 12.362], [5.579, 8.011, 12.363], [5.293, 2.86, 12.362], [2.825, 10.768, 12.984], [0.143, 2.575, 12.363], [8.049, 10.977, 12.985], [2.614, 5.541, 12.985], [8.261, 5.332, 12.984]], "held_atoms": [0, 1, 2, 3, 4, 5, 6, 7, 8, 9, 10, 11, 12, 13, 14, 15, 16, 17, 18, 19, 20, 21, 22, 23, 24, 25, 26, 27, 28, 29, 30, 31], "kicked_atoms": [64, 78], "direction_of_the_kick": [0, 0, 1], "moves_of_over_0.2_Å_by_the_end_of_the_trial_at_19.03_eV": {"Si 42": [0.08, 0.11, 0.16], "Si 44": [-0.11, -0.08, 0.16], "Si 51": [0.11, 0.13, 0.26], "Si 52": [-0.13, -0.11, 0.26], "Si 54": [-0.05, 0.11, 0.18], "Si 55": [-0.11, 0.05, 0.17], "Si 56": [-0.35, -0.21, 0.21], "Si 58": [0.08, 0.21, 0.32], "Si 59": [-0.22, -0.08, 0.32], "Si 63": [0.21, 0.35, 0.21], "Si 64": [0.13, -0.13, 4.32], "Si 65": [-0.19, -0.15, 0.07], "Si 67": [0.21, -0.21, 0.73], "Si 71": [0.15, 0.19, 0.07], "H 74": [0.62, -0.62, 0.36], "Br 78": [0.33, -0.33, 6.04]}}, "notes_on_the_results": {"doubts": ["A kick of 9.261 eV already tears Br off the Si, which stays. So the kick that the Si needs doesn't show how strongly it's held."]}, "run_times": ["r²SCAN relaxation in VASP (80 atoms): 208 s on 32 vCPUs (AMD EPYC).", "single point in VASP (r²SCAN), 7 runs (78 to 80 atoms): 79 to 638 s each on 32 vCPUs (AMD EPYC, Intel Xeon).", "single points of a free atom or molecule in VASP, in several spin states (r²SCAN), 4 runs (2 atoms): 47 to 146 s each on 16 vCPUs (AMD EPYC, Intel Xeon).", "a leg of a r²SCAN trajectory in VASP, 18 runs (80 atoms): 1,059 to 7,078 s each on 32 vCPUs (AMD EPYC, Intel Xeon).", "single points in VASP (r²SCAN, r²SCAN+rVV10, PBEsol, RPBE), 2 runs (78 to 80 atoms): 116 to 696 s each on 32 vCPUs (Intel Xeon).", "single points of a free atom or molecule in VASP, in several spin states (r²SCAN, r²SCAN+rVV10, PBEsol, RPBE) (2 atoms): 66 s on 16 vCPUs (Intel Xeon).", "r²SCAN single point in VASP, with Bader's charges by critic2 (80 atoms): 88 s on 32 vCPUs (Intel Xeon).", "single points in VASP (r²SCAN, HSE06), 2 runs (78 to 80 atoms): 510 to 1,058 s each on 32 vCPUs (AMD EPYC, Intel Xeon).", "single points of a free atom or molecule in VASP, in several spin states (r²SCAN, HSE06) (2 atoms): 79 s on 16 vCPUs (Intel Xeon)."]}